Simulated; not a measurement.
{"formula": "Tb(NO3)3", "space_group": "P2_1/c", "property": "refractive index and optical absorption", "method": {"name": "r²SCAN+rVV10 by independent particles, moved to HSE06's gap, without excitons, local fields, phonons or spin–orbit coupling", "program": "our DFT code", "known_error": "We have no test with 4f electrons held in the core, and in our tests on 54 other crystals with direct gaps over 1.2 eV, it missed the refractive index measured below the gap by 3% on average."}, "notes": ["Local fields would lower the index and the absorption most for light polarised perpendicular to its layers. In our tests on four layered semiconductors, that index less the one within the layers was 0.2 to 0.6 too high, so a large birefringence may be half the real one, and a small one many times too small or of the wrong sign. The 4f electrons of Tb are held in the core, so every transition from or to them is missing, and the real crystal can absorb light below these onsets.", "The nitrate ion also absorbs light near 4.1 eV, by an excitation within the ion, which a band gap leaves out (in water at 303 nm: Holliman et al., 2017, Sci. Rep. 7, 11105).", "The remaining notes are on the crystal's structure and ground state.", "Tb is calculated as trivalent, with its 4f electrons held in the core, so their moment and levels are left out. Its PAW file is pslibrary's, regenerated with an added f projector that was set by agreement with VASP.", "Tb's filled 4f level can really lie above the anions' bands, and narrow the gap greatly.", "The gap in r²SCAN+rVV10 is usually too narrow, unless a real 4f level lies inside it."], "values": {"refractive_index_at_long_wavelengths": 1.7, "electronic_permittivity": 2.88, "refractive_index_at_589_nm": 1.72, "refractive_index_at_589_nm_by_polarisation": {"along b": 1.67, "at 35° from a": 1.69, "at 38° from c": 1.8}, "birefringence_at_long_wavelengths": 0.123, "birefringence_at_589_nm": 0.131, "abbe_number": 39, "onset_of_direct_absorption_at_1_per_μm_eV": 5.54, "onset_above_band_gap_eV": 0.19, "onset_of_direct_absorption_at_10_per_μm_eV": 5.93, "direct_absorption_at_589_nm_per_μm": 0, "efficiency_of_an_ideal_solar_cell_0.5_μm_thick_by_direct_absorption_percent": 0.0}, "structure": {"cell": {"a": 10.869, "b": 6.116, "c": 9.584, "beta": 93.12}, "sites": [["Tb", "4e", 0.2381, 0.1782, 0.2109], ["N", "4e", 0.0073, 0.1118, 0.6715], ["N", "4e", 0.2897, 0.7291, 0.1944], ["N", "4e", 0.3845, 0.2144, 0.9689], ["O", "4e", 0.0471, 0.2364, 0.5805], ["O", "4e", 0.0778, 0.0698, 0.777], ["O", "4e", 0.0978, 0.5345, 0.8422], ["O", "4e", 0.2224, 0.6788, 0.601], ["O", "4e", 0.2655, 0.2299, 0.9564], ["O", "4e", 0.3148, 0.5317, 0.1864], ["O", "4e", 0.3327, 0.6585, 0.7944], ["O", "4e", 0.4296, 0.1546, 0.0841], ["O", "4e", 0.4432, 0.2391, 0.3677]], "relaxed_in": "r²SCAN+rVV10", "starting_structure": "a calculated one from the Materials Project"}, "ground_state": {"method": "r²SCAN+rVV10", "program": "our DFT code", "energy_above_hull_meV_per_atom": 0, "magnetic_order_without_4f_moments": "none"}, "notes_on_the_results": {"notes": ["Every transition is moved up by 1.46 eV, which makes the least direct gap 5.35 eV, as in HSE06. That is also its band gap.", "The transition across r²SCAN+rVV10's least direct gap, at Γ, is forbidden or nearly so: its Kane energy 2|p|²/m is under 0.01 eV. The first transition at that point whose mean Kane energy is 1 eV or more lies 1.08 eV higher.", "Some polarisation reaches 1 per μm at 5.46 eV, and at 5.62 eV all of them do, a spread of 0.16 eV. The first polarisation lies along c and the last at 28° from a, 57° apart.", "Up to 12 eV, the mean ε₂, smoothed by 0.1 eV, has peaks of 7.2 at 7.1 eV and 1.8 at 9.5 eV.", "The onsets share the error of HSE06's gap. In our tests on crystals other than halides to which it gave 4 to 6 eV, HSE06 missed 14 measured band gaps by 0.4 eV on average, nearly always too narrow, and 28 edges of absorption by as much, either way."]}, "run_times": {"this_property": ["Our DFT code, HSE06 single point with band energies (52 atoms, 12 k-points, bands at 6 k-points): 8.7 min on 16 vCPUs (AMD EPYC).", "Our DFT code, r²SCAN+rVV10 single point with independent-particle optics (52 atoms, 32 k-points, 16-point k-mesh for the optics, 322 bands, k·p interpolation between the k-points): 64 s on 16 vCPUs (AMD EPYC).", "Our DFT code, r²SCAN+rVV10 single point with independent-particle optics (52 atoms, 32 k-points, 1 k-point for the optics, 105 empty bands): 47 s on 16 vCPUs (AMD EPYC).", "Together these used 2.8 vCPU-hours."]}}